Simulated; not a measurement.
{"formula": "CeFe4P12", "space_group": "Im-3", "property": "lattice thermal conductivity", "of": {"temperature_K": 600}, "method": {"name": "the phonons' Boltzmann equation with three-phonon, four-phonon and isotope scattering, and wave-like tunnelling between branches, on forces from r²SCAN", "program": "The DFT code, phono3py 4.13 and FourPhonon 1.3, with our own scripts for the force constants and the isotopes' scattering", "known_error": "In our test of r²SCAN near 300 K on 44 crystals that are bonded in three dimensions, it lay typically 13% above single crystals' measured values and 50% above polycrystals', and one in ten was off by a factor of 2. Our tests used an earlier version of our scripts."}, "notes": ["The crystal is taken as perfectly ordered, and any mixing of its elements on one kind of site, as in a solid solution, would usually lower the conductivity, and greatly if their masses differ widely.", "The conductivity is a mean over directions, for the perfect lattice as it is at 0 K, whether or not that survives to this temperature.", "The force constants were fitted to the forces in 52 randomly displaced supercells, with Born charges found by perturbation theory with r²SCAN.", "The strongest bonds set the cubic forces' share, which says little of a loosely held atom.", "The carriers' medians are weighted by the heat that each mode carries, and that of the free path needn't be the product of the other two. These medians follow whichever modes still carry the heat, so more scattering can raise them.", "Branches are counted from the lowest at each wavevector.", "The phonons' mesh has 343 wavevectors, and a listed mode's share of the heat is that of all its equivalent wavevectors together. The modes nearest Γ also stand for the longer waves that the mesh misses, so their shares, and those of the lowest frequencies, depend on the mesh.", "Tunnelling between branches is in the conductivity, and is left out of the shares of the heat and of the medians.", "Wavevectors q are in the reciprocal axes of the conventional cell.", "The remaining notes are on the crystal's structure and ground state.", "r²SCAN leaves the 4f electron of trivalent Ce at the Fermi level, which can make an insulator a metal. A partly filled 4f shell has several states in r²SCAN, and a calculation can end in one that is up to 0.1 eV per atom above the lowest."], "structure": {"cell": {"a": 7.761}, "sites": [["Ce", "2a", 0, 0, 0], ["Fe", "8c", 0.25, 0.25, 0.25], ["P", "24g", 0, 0.151, 0.3513]], "relaxed_in": "r²SCAN", "starting_structure": "a calculated one from the Materials Project"}, "values": {"conductivity_W_per_m_K": 9.7, "isotopically_pure_conductivity_W_per_m_K": 9.7, "conductivity_in_100_nm_grains_W_per_m_K": 7.1, "frequency_below_which_heat_is_carried_in_100_nm_grains_cm-1": {"50%": 172, "90%": 285}, "percent_of_heat_by_the_lowest_three_branches_in_100_nm_grains": 26, "lattice_thermal_diffusivity_mm2_per_s": 3.4, "isochoric_heat_capacity_MJ_per_m3_K": 2.86, "heat_carriers": {"median_free_path_nm": 19, "median_speed_km_per_s": 3.5, "median_lifetime_ps": 5.9, "percent_of_heat_capacity_that_carries_half_the_heat": 2.4}, "frequency_below_which_heat_is_carried_cm-1": {"50%": 151, "90%": 269}, "percent_of_heat_by_frequency_cm-1": {"0 to 50": 15, "50 to 100": 24, "100 to 150": 10, "150 to 200": 19, "200 to 250": 17, "250 to 300": 8, "300 to 350": 3, "over 350": 3}, "percent_of_heat_by_branch": {"1": 17, "2": 10, "3": 12, "4": 9, "5": 8, "6": 9, "7 to 51": 34}, "modes_that_carry_the_most_heat": [{"branch": 1, "at": "q = (1/7, 1/7, 0)", "equivalent_wavevectors": 12, "frequency_cm-1": 44, "speed_km_per_s": 4.7, "lifetime_ps": 41, "percent_of_heat": 11.1}, {"branch": 3, "at": "q = (1/7, 1/7, 0)", "equivalent_wavevectors": 12, "frequency_cm-1": 69, "speed_km_per_s": 7.0, "lifetime_ps": 18, "percent_of_heat": 10.4}, {"branch": 2, "at": "q = (1/7, 1/7, 0)", "equivalent_wavevectors": 12, "frequency_cm-1": 46, "speed_km_per_s": 5.0, "lifetime_ps": 13, "percent_of_heat": 3.9}, {"branch": 1, "at": "q = (2/7, 1/7, 1/7)", "equivalent_wavevectors": 24, "frequency_cm-1": 72, "speed_km_per_s": 3.6, "lifetime_ps": 12, "percent_of_heat": 2.7}, {"branch": 2, "at": "q = (2/7, 1/7, 1/7)", "equivalent_wavevectors": 24, "frequency_cm-1": 74, "speed_km_per_s": 3.8, "lifetime_ps": 10, "percent_of_heat": 2.5}, {"branch": 1, "at": "q = (2/7, 0, 0)", "equivalent_wavevectors": 6, "frequency_cm-1": 60, "speed_km_per_s": 4.2, "lifetime_ps": 19, "percent_of_heat": 1.6}, {"branch": 6, "at": "q = (3/7, 0, 1/7)", "equivalent_wavevectors": 12, "frequency_cm-1": 172, "speed_km_per_s": 6.5, "lifetime_ps": 5.0, "percent_of_heat": 1.6}, {"branch": 2, "at": "q = (2/7, 0, 0)", "equivalent_wavevectors": 6, "frequency_cm-1": 60, "speed_km_per_s": 4.2, "lifetime_ps": 18, "percent_of_heat": 1.5}], "heat_capacity_weighted_anharmonic_linewidth_percent_of_frequency": 0.67, "cubic_forces_at_classical_thermal_displacements_percent_of_harmonic": 17, "four_phonon_percent_of_heat_carrying_phonons_scattering": 8, "tunnelling_percent_of_conductivity": 5}, "measured": ["The measured thermal conductivity of the lattice is 14 W/(m K), at room temperature, by a flash diffusivity technique, on a hot-pressed polycrystal (Feigelson et al., Report CMRP-96-12(N), 2001).", "Defects scatter too, so a real sample's value tends to lie below a perfect crystal's."], "ground_state": {"method": "r²SCAN", "program": "dft", "energy_above_hull_meV_per_atom": 0, "magnetic_order": "none"}, "notes_on_the_results": {"notes": ["The isotopes' scattering is by Tamura's formula, with each atom's density of modes from our own sum over 19,607 wavevectors, in place of phono3py's widths. The Boltzmann equation's time includes two further solutions that were made as checks.", "The conductivity may not be converged, since the mesh of phonons has only 343 wavevectors.", "The conductivity would be 11% higher without four-phonon scattering, and unchanged in the relaxation-time approximation.", "Our own correction for the longest sound waves, which phono3py's mesh samples poorly, gives 12% of the conductivity.", "The grains' walls are taken to scatter every phonon. The conductivity in grains includes 0.45 W/(m K) of tunnelling, which was calculated again with the walls' scattering added to the modes' widths.", "Tunnelling isn't calculated again for the mean values without four-phonon scattering and with one isotope of each element, but is held at 0.45 W/(m K).", "By the fitted force constants, the lowest optical mode at Γ is 110 cm⁻¹, with 77% of its kinetic energy on Ce and 14% on P; and the lowest mode of the waves that double the cell, at N, is 90 cm⁻¹, moving the atoms mostly across the wavevector, with 90% of its kinetic energy on Ce. A mode can be low because its atoms are heavy, so these shares needn't show which atom is held most loosely.", "A separate calculation of its harmonic spectrum, by frozen waves, found no imaginary mode at its own wavevectors.", "The remaining notes are on the crystal's structure and ground state.", "At its size, the gap in r²SCAN is typically 20 to 40% too narrow, by our tests, and can be under half the real one."]}, "run_times": {"this_property": ["Drawing of randomly displaced supercells: 1 s on 4 vCPUs (AMD EPYC).", "r²SCAN single point, 56 runs: from 8 s (51 atoms, 9 k-points) to 37 s (85 atoms, 16 k-points) on 16 vCPUs (AMD EPYC), summing to 17 min.", "r²SCAN DFPT permittivity and Born charges with their ground state (17 atoms, 6×6×6 k-mesh, 8×8×8 k-mesh for the field's response in a reduced basis): 3.1 min on 16 vCPUs (Intel Xeon).", "phono3py and FourPhonon, phonon Boltzmann transport with three-phonon scattering and randomly sampled four-phonon processes, after a fit of force constants to given forces (17 atoms, 343 three-phonon q-points): 1.7 min on 16 vCPUs (AMD EPYC).", "Together these used 5.8 vCPU-hours."]}}